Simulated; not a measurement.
{"subject": "Segregation of As in place of Si to the coincidence interface of Si-terminated CoSi2(111) with β-Si3N4(0001)", "series": ["Guests in place of Si at the coincidence interface of Si-terminated CoSi2(111) with β-Si3N4(0001), in which the guest changes", "As in place of Si at the interfaces of CoSi2 (fluorite), in which the other material or the faces that meet changes"], "method": "Plane-wave PAW r²SCAN, at a cutoff of 510 eV, with no spin–orbit coupling, zero-point energy or entropy. The periodic cell has 116 sites and one guest for every 0.49 nm² of the interface, 7.5 Å from its images. Its size is fixed, and its second interface, whose atoms are held, is 15.3 Å away across the CoSi2. The learned potential PET-MAD proposed forms at the interface from 36 starts. r²SCAN relaxed 4 of those forms, mostly the likeliest to be lowest. The perfect crystal, in a cell of 96 sites, was searched likewise. Throughout, the perfect crystal included, the guest replaces one Si atom. It may prefer another sort of site, which isn't compared here. A guest beside a vacancy wasn't tried, and a large one may lie lower there. Nor was it tried on the sites of the Si3N4 or inside that, where it may lie lower. Relaxations ran to 0.015 eV/Å, looser than the program's default, on 6 k-points with a Gaussian smearing of 0.25 eV. Each energy is a single point on 42 k-points, at a smearing of 0.15 eV, with a search for lower electronic states, extrapolated to no smearing. In those the program solves a few k-points and interpolates to the rest, which isn't its default, and the search's trials take a coarser mesh. The other cells' meshes are about as dense. The other methods are such single points on r²SCAN's lowest structures, scaled to their own volume of CoSi2: PBEsol (480 eV, lengths × 0.9993) and RPBE (480 eV, lengths × 1.0144). Neighbours are an element's atoms up to 1.25 times as far as its nearest. A segregation energy is a form's energy less that of the guest's lowest form in the perfect crystal, so a negative one means that the interface binds it. Whether the guest would dissolve or precipitate isn't tested.", "known_errors": "In our tests on 6 cases at interfaces, twice the area moved the lowest segregation energy by 0.04 eV on average (8% of the mean size, and at most 0.11 eV), and the change in the work of separation by 0.07 eV on average (8% of the mean size, and at most 0.18 eV). Harder searches on other potentials found a form over 0.05 eV lower, in the bulk or at the interface, in none of 20 random cases, and on the faces in 4 of 20. None of those tests had a compound wire or SiO2. ", "lab_check": "Too few measurements could be compared to pass or fail our segregation energies at interfaces. Against the only one, a loosely measured enthalpy at Al's interface with Al₂O₃, r²SCAN bound the guest too weakly, by 57% of the measured size.", "clean_interface": {"method": "r²SCAN", "surface_cells_of_wire_and_partner": [4, 1], "angle_between_their_shortest_lattice_vectors_deg": 0.0, "wire_strain_percent": 0, "partner_principal_strains_percent": [-1.2, -1.2], "wire_thickness_A": 15.3, "partner_thickness_A": 11.9, "wire_atoms_in_a_full_layer": 12, "wire_atoms_added_at_the_interface": 0, "wires_outer_layers": [{"atoms": 12, "spacing_from_the_partners_first_layer_A": 2.38}], "pairs_across_the_interface": {"Co-N": {"shortest_A": 2.93}, "Co-Si": {"shortest_A": 2.3, "within_2.84_A": {"pairs_per_nm2": 6.1, "mean_A": 2.3}}, "Si-N": {"shortest_A": 1.77, "within_2.18_A": {"pairs_per_nm2": 8.2, "mean_A": 1.8}}, "Si-Si": {"shortest_A": 2.6, "within_2.66_A": {"pairs_per_nm2": 6.1, "mean_A": 2.6}}}, "a_layer_of_the_wire": "It has 3 planes, over which its values are means. The outermost plane is 1.64 Å from the partner's first layer.", "work_of_separation_J_m2": 3.08, "work_of_parting_one_layer_within_the_wire_J_m2": 3.13, "found_by": "learned potentials' searches over translations and the number of the wire's formula units, with the lowest forms relaxed in r²SCAN. The orientation and termination were chosen, and the interface was kept sharp."}, "doubts": ["Some of these results are doubtful; see the notes after them."], "in_the_perfect_crystal": [{"form": "in place of Si", "r²SCAN": {"site_without_the_guest": {"neighbours": "4 Co at a mean 2.30 Å and 6 Si at a mean 2.66 Å", "Voronoi_volume_A3": 13.5}, "guest_to_neighbours_A": {"Co": [2.3, 2.3, 2.3, 2.31], "Si": [2.71, 2.71, 2.72, 2.72, 2.72, 2.72]}, "guest_Voronoi_volume_A3": 14.0, "largest_move_of_the_host_A": 0.06, "guest_Bader_charge_e": -0.2}}], "at_the_interface": [{"form": "in place of Si, 2.2 Å from the plane (the roomiest site)", "such_places_per_nm2": 2.04, "r²SCAN": {"site_without_the_guest": {"neighbours": "4 Co at a mean 2.31 Å and 6 Si at a mean 2.66 Å", "Voronoi_volume_A3": 13.6}, "guest_to_neighbours_A": {"Co": [2.29, 2.29, 2.3, 2.37], "Si": [2.75, 2.75, 2.75, 2.79, 2.8, 2.8]}, "guest_Voronoi_volume_A3": 14.6, "largest_move_of_the_host_A": 0.17, "guest_Bader_charge_e": -0.22, "segregation_energy_eV": -0.11}}, {"form": "in place of Si, 2.3 Å from the plane", "such_places_per_nm2": 6.13, "r²SCAN": {"site_without_the_guest": {"neighbours": "4 Co at a mean 2.31 Å and 6 Si at a mean 2.65 Å", "Voronoi_volume_A3": 13.2}, "guest_to_neighbours_A": {"Co": [2.29, 2.29, 2.29, 2.43], "Si": [2.5, 2.57, 2.6, 2.74, 2.8, 2.98]}, "guest_Voronoi_volume_A3": 13.7, "largest_move_of_the_host_A": 0.07, "guest_Bader_charge_e": -0.27, "segregation_energy_eV": 0.12}}, {"form": "in place of Si, 0.7 Å from the plane", "such_places_per_nm2": 6.13, "r²SCAN": {"site_without_the_guest": {"neighbours": "1 N at a mean 1.77 Å and 3 Co at a mean 2.32 Å", "Voronoi_volume_A3": 13.2}, "guest_to_neighbours_A": {"N": [1.89], "Co": [2.29, 2.29, 2.39], "Si": [2.53, 2.8, 2.88, 2.9, 2.94, 3.12]}, "guest_Voronoi_volume_A3": 14.1, "largest_move_of_the_host_A": 0.12, "guest_Bader_charge_e": 0.29, "segregation_energy_eV": 0.38}}, {"form": "in place of Si, 1.1 Å from the plane (the tightest site)", "such_places_per_nm2": 2.04, "r²SCAN": {"site_without_the_guest": {"neighbours": "1 N at a mean 1.86 Å, 3 Co at a mean 2.24 Å and 6 Si at a mean 2.55 Å", "Voronoi_volume_A3": 11.5}, "guest_to_neighbours_A": {"N": [1.99], "Co": [2.24, 2.24, 2.24], "Si": [2.59, 2.59, 2.59, 2.68, 2.68, 2.68]}, "guest_Voronoi_volume_A3": 12.3, "largest_move_of_the_host_A": 0.13, "guest_Bader_charge_e": 0.12, "segregation_energy_eV": 0.95}}], "lowest_form": {"segregation_energy_eV": {"r²SCAN": -0.11, "PBEsol": -0.13, "RPBE": -0.11}, "agreement": "The methods agree on the sign. In r²SCAN, PBEsol and RPBE the interface binds the guest. They span 0.02 eV, or 15% of the largest."}, "cohesion": {"method": "The cell is parted between its two materials by 13 Å of vacuum, with a dipole correction, and relaxed. The change in the work of separation is the guest's energy on the faces less that in its lowest form at the interface (Rice and Wang's measure), so a positive one strengthens it and a negative one embrittles it. This is ideal brittle parting, with no plasticity, and it matters only as far as the guest gathers there. r²SCAN relaxed 2 of the potential's forms on the faces. The two materials stay joined at the cell's second interface.", "lab_check": "This sort missed its lab check, of the sign of a guest's effect on adhesion. With the guest in the lowest form that counted on either face, r²SCAN (in some cases r²SCAN+rVV10) had the right sign in 12 of 13 cases where it lowers a measured adhesion, and in 6 of 11 where it raises one (3 of 11 before we found values on oxides' faces unsound, and stopped counting them). With the guest kept on the wire's face those were 9 of 13 and 9 of 11. Most of the measurements are loose, and a bare face can be far more reactive than a real one.", "doubts": ["Some of these results are doubtful; see the notes after them."], "with_the_guest_on_the_face_of_the_wire": {"form": "in place of Si, 0.2 Å beyond the outermost plane of the face of CoSi2", "r²SCAN": {"site_without_the_guest": {"neighbours": "3 Co at a mean 2.27 Å and 3 Si at a mean 2.61 Å"}, "guest_to_neighbours_A": {"Co": [2.33, 2.33, 2.33], "Si": [2.75, 2.75, 2.75]}, "largest_move_of_the_host_A": 0.05, "guest_Bader_charge_e": -0.15, "change_in_work_function_eV": -0.13, "segregation_energy_eV": -1.5}, "change_in_work_of_separation_eV_per_guest": {"r²SCAN": -1.38, "PBEsol": -1.26, "RPBE": -1.31}, "at_this_coverage": {"r²SCAN": {"J_m2": -0.45, "percent_of_the_clean_work": -14.7}}, "agreement": "The methods agree on the sign. In r²SCAN, PBEsol and RPBE it lowers the work of this parting, which may not be the easiest. They span 0.12 eV, or 9% of the largest."}, "with_the_guest_on_the_face_of_the_other_material": "No form there counted, so there's no value, though that parting may be the easier one.", "notes_on_the_results": {"doubts": ["So its faces are metastable, and the value of a guest that disturbs them is unsure by up to about 0.8 eV."]}}, "structure": {"about": "The lowest form at the interface, relaxed in r²SCAN, in Å, from the guest outwards. The interface is normal to z.", "cell": [[7.517, 0.0, 0.0], [-3.759, 6.51, 0.0], [3.759, -2.17, 27.273]], "atoms": "As 0.00 0.00 0.00; Co 1.74 -1.31 0.73; Co -2.00 -0.85 0.73; Co 0.27 2.16 0.73; Co 0.00 0.00 -2.37; Si 0.05 2.20 -1.66; Si -1.92 -1.06 -1.66; Si 1.88 -1.14 -1.66; Si 2.09 1.01 1.55; Si -0.17 -2.33 1.55; Si -1.93 1.31 1.55; Si -1.80 3.11 -0.15; Si 3.59 0.00 -0.16; Si -1.79 -3.11 -0.15; Si 1.86 1.11 -3.18; Si 0.02 -2.17 -3.18; Si -1.90 1.06 -3.18; N -0.93 -2.17 3.13; Si -2.27 -1.11 3.00; N -1.41 1.90 3.13; N 2.35 0.28 3.13; Si 2.11 -1.41 3.00; Si 0.17 2.53 3.00; Co -3.76 2.17 0.53; Co -1.84 3.22 -2.42; Si 3.76 -2.17 1.13; Co -3.80 -0.02 -2.42; Si -3.76 2.17 -1.72; Si 0.00 0.00 -4.68; N -2.37 -0.24 4.52; N 1.40 -1.93 4.52; N 0.98 2.17 4.52; N 3.76 -2.17 3.00; Si -0.16 -2.64 4.57; Si -2.21 1.47 4.57; Si 2.38 1.19 4.57; Si 3.76 -2.17 -3.21; Co -1.87 1.08 -5.47; Co 0.00 -2.16 -5.47; Co 1.88 1.08 -5.47; Si -1.87 3.25 -4.72; Si -3.76 0.00 -4.72; N -3.76 2.17 4.56; N -0.98 -2.15 6.01; N -1.37 1.93 6.01; N 2.36 0.23 6.01; Si -2.38 -1.15 5.98; Si 2.19 -1.48 5.98; Si 0.19 2.64 5.98; Si -1.88 -1.08 -6.24; Si 0.01 2.17 -6.24; Si 1.88 -1.09 -6.24; Co -5.63 3.30 -2.42; Co 3.76 -2.17 -5.50; N 3.76 -2.17 5.97; Si -3.76 2.17 -6.24; N -2.36 -0.21 7.45; N 1.37 -1.93 7.45; N 1.00 2.16 7.45; Si -0.20 -2.63 7.47; Si -2.18 1.50 7.47; Si 2.39 1.15 7.47; Si -5.64 3.26 -4.72; Si -1.86 1.12 -7.76; Si -0.02 -2.17 -7.76; Si 1.90 1.07 -7.76; N -3.75 2.17 7.47; Co -1.90 -1.04 -8.54; Co 1.86 -1.13 -8.54; Co 0.05 2.18 -8.55; Si 3.76 -2.16 -7.78; Si 0.00 0.00 -9.21; N -0.99 -2.15 8.93; N -1.37 1.94 8.93; N 2.37 0.22 8.93; Si 2.19 -1.49 8.90; Co -3.75 2.17 -8.54; N 3.76 -2.17 8.90; Si -1.87 3.21 -9.31; Si -3.81 0.02 -9.31; Si 5.14 -1.14 8.91; Si 3.96 -3.87 8.90; N -2.35 -0.22 10.37; N 1.38 -1.92 10.37; N 0.99 2.16 10.37; Si -0.18 -2.63 10.39; Si -2.19 1.49 10.39; Si 2.38 1.16 10.39; Si -1.96 -0.93 -10.80; Si 1.80 -1.23 -10.80; Si 0.18 2.18 -10.80; N -3.75 2.17 10.40; Si -5.59 3.29 -9.31; Co 0.01 0.01 -11.47; Si -3.75 2.18 -10.89; N -0.97 -2.17 11.85; N -1.39 1.94 11.85; N 2.38 0.25 11.85; Si 2.22 -1.45 11.81; Co -1.76 3.02 -11.65; Co -4.02 0.02 -11.65; N 3.76 -2.16 11.81; Si 0.20 -2.16 -12.41; Si -1.97 0.92 -12.41; Si 1.79 1.26 -12.41; Si 3.76 -2.16 -12.05; Si 5.15 -1.18 11.81; Si 3.92 -3.86 11.81; Co -5.48 3.48 -11.65; N -2.34 -0.29 13.25; N 1.43 -1.88 13.25; N 0.93 2.18 13.25; Si -0.16 -2.52 13.36; Si -2.10 1.41 13.36; Si 2.28 1.13 13.36; N -3.75 2.18 13.36"}, "notes_on_the_results": {"doubts": ["This cell is only 7.5 Å wide, so its energies depend on the coverage. "]}, "run_times": ["relaxations with the learned potential PET-MAD, which propose the guest's sites, 3 runs (96 to 116 atoms): 84 to 225 s each on 16 vCPUs (AMD EPYC).", "r²SCAN relaxation, 12 runs (96 to 116 atoms): 70 to 551 s each on 8 vCPUs (AMD EPYC, AMD EPYC 9755, Intel Xeon).", "r²SCAN single point, with a search for lower electronic states, in the DFT code, 7 runs (96 to 116 atoms): 477 to 1,870 s each on 8 vCPUs (AMD EPYC, Intel Xeon).", "PBEsol stresses of the perfect crystal, for its lattice, in the DFT code (3 atoms): 6 s on 16 vCPUs (AMD EPYC).", "PBEsol single point, with a search for lower electronic states, in the DFT code, 4 runs (96 to 116 atoms): 275 to 861 s each on 8 vCPUs (AMD EPYC, AMD EPYC 9755).", "RPBE stresses of the perfect crystal, for its lattice, in the DFT code (3 atoms): 6 s on 16 vCPUs (AMD EPYC).", "RPBE single point, with a search for lower electronic states, in the DFT code, 4 runs (96 to 116 atoms): 225 to 579 s each on 8 vCPUs (AMD EPYC, AMD EPYC 9755).", "r²SCAN single point, with a search for lower electronic states, in the DFT code (116 atoms): 40 s on one H200.", "r²SCAN single point, with a search for lower electronic states, in the DFT code, 2 runs (116 atoms): 404 to 1,526 s each on 16 vCPUs (AMD EPYC, Intel Xeon).", "PBEsol single point, with a search for lower electronic states, in the DFT code, 2 runs (116 atoms): 236 to 278 s each on 16 vCPUs (AMD EPYC, Intel Xeon).", "PBEsol single point, with a search for lower electronic states, in the DFT code (116 atoms): 23 s on one H200.", "RPBE single point, with a search for lower electronic states, in the DFT code, 2 runs (116 atoms): 222 to 277 s each on 16 vCPUs (AMD EPYC, Intel Xeon).", "RPBE single point, with a search for lower electronic states, in the DFT code (116 atoms): 22 s on one H200."]}